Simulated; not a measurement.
{"formula": "Ba4Nb2WO12", "space_group": "R3m", "property": "spin–orbit splittings at the band edges", "method": {"name": "r²SCAN with spin–orbit coupling", "program": "dft", "known_error": "In our tests on 11 semiconductors with no atom heavier than tellurium, r²SCAN's split-off energies were typically 5% under the measured ones (in Carrier and Wei, arXiv:cond-mat/0403409), while its gaps are usually too narrow, and its spin splittings have had only one test against measurement (Sakano et al., arXiv:1205.3005)."}, "notes": ["The bands, and so the gap, were made self-consistent with spin–orbit coupling, with no atom moved.", "The remaining notes are on the crystal's structure and ground state.", "In a wide-gap oxide of Ti, V, Nb, Ta, Mo or W, the gap in r²SCAN is typically 0 to 15% below the measured edge of absorption, by our tests."], "values": {"r²SCAN_gap_without_the_coupling_eV": 3.21, "r²SCAN_gap_with_the_coupling_eV": 3.17, "valence_top_at": "Γ", "conduction_bottom_at": "Γ", "valence_spin_splitting_meV": 0, "valence_spin_splitting_coefficient_α_eV_Å": "under 0.05", "conduction_spin_splitting_meV": 0, "conduction_spin_splitting_coefficient_α_eV_Å": "under 0.05"}, "structure": {"cell": {"a": 5.785, "c": 28.143}, "sites": [["Ba", "3a", 0, 0, 0], ["Ba", "3a", 0, 0, 0.1532], ["Ba", "3a", 0, 0, 0.4232], ["Ba", "3a", 0, 0, 0.5792], ["Nb", "3a", 0, 0, 0.2898], ["Nb", "3a", 0, 0, 0.7127], ["W", "3a", 0, 0, 0.8678], ["O", "9b", 0.1631, 0.8369, 0.3277], ["O", "9b", 0.1637, 0.8363, 0.7428], ["O", "9b", 0.1645, 0.8355, 0.9141], ["O", "9b", 0.1753, 0.8247, 0.503]], "relaxed_in": "r²SCAN", "starting_structure": "a calculated one from the Materials Project"}, "ground_state": {"method": "r²SCAN", "program": "dft", "energy_above_hull_meV_per_atom": 0, "magnetic_order": "none"}, "notes_on_the_results": {"notes": ["Without the coupling, the valence edge at Γ has three levels within 37 meV. With it, the second pair of levels there lies 26 meV lower than the first, and the third 51 meV lower. The closest fit to one threefold level has a split-off energy of 29 meV. That doesn't count as a value, since unrelated levels can fit so small an energy by chance.", "Without the coupling, the conduction edge at Γ has three levels within 210 meV. With it, the second pair of levels there lies 214 meV higher than the first, and the third 348 meV higher. The closest fit to one threefold level has a split-off energy of 186 meV, with the reverse of the coupling's sign in p orbitals. That doesn't count as a value, since the fit misses one of the levels by 22 meV.", "Spins at the valence edge: the band's two branches lie within 1 meV of each other. Near Γ they have no splitting that is linear in k, or one with a coefficient under 0.05 eV Å.", "Spins at the conduction edge: the band's two branches lie within 1 meV of each other. Near Γ they have no splitting that is linear in k, or one with a coefficient under 0.05 eV Å."]}, "run_times": {"this_property": ["r²SCAN+SOC single point with band energies (19 atoms, 32 k-points, with a search for the band edges over many further k-points): 42 s on 16 vCPUs (AMD EPYC)."]}}